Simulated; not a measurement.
{"material": "amorphous Si₅₃La₃₁Al₁₆ oxide", "family": "silicate glasses and oxynitrides", "design": {"base": "Si", "second": "La", "second_percent": 31, "third": "Al", "third_percent": 16, "fourth": null, "fourth_percent": 0, "nitrogen": 0}, "nominal_atomic_percent": {"Al": 5.79, "La": 11.21, "O": 63.83, "Si": 19.17}, "method": "One cell of this glass, which learned potentials quenched from the melt and DFT then relaxed. One cell's values scatter about the glass's. Springs kept the hot anions from pairing. So fast a quench leaves more disorder than a real glass has, and the composition may really crystallise or unmix. VASP then calculated the cells in r²SCAN+rVV10 at one k-point, without spin. A cell counts as relaxed if no force is over 0.15 eV/Å. A learned potential proposes how the ions follow a strain or a field, and directions in which it slides are pinned. That can leave one cell's modulus a fifth too high. The moduli are Voigt's averages, an upper bound. Neighbours are counted within 1.32 times the cation's usual distance to its three nearest anions, and their means are over the cations. The mean bond length averages each kind of bond's median. The formation energy is from the elements' crystals and molecules, whose runs had their own cutoff and k-meshes, with no correction. The electrons' responses are plain r²SCAN's. The spectrum is of independent electrons on a finer mesh, with the empty bands raised by HSE06's shift. Tauc's line is fitted where α is 30,000 to 200,000 per cm, and no gap is given where it ends well below the cells' lowest transitions. The index is at 633 nm, from ε∞ in a finite field, with that spectrum's dispersion.", "check_against_measurements": {"summary": "Against measurements on dense films and bulk glasses of oxides and oxynitrides, this method's mean error, and its root-mean-square error in a change, were: density 1% low and 5% (45 cases); Young's modulus 18% low and 21% (29 cases); index 1% high and 3% (34 cases); dielectric constant κ 3% low and 37% (76 cases); Tauc gap 13% low and 23% (31 cases, and 1 with no value). Over amorphous materials of all sorts, they were 1% high and 2% for 50 bond lengths, and 1% high and 13% for 53 coordination numbers. No formation energy or thermal conductivity was compared.", "properties": {"density": {"bar": "met", "least_change_taken_as_resolved": "12%"}, "Young's modulus": {"bar": "missed, with an error in a change of 21% (23% among films), against a bar of 11% and 64% for predicting no change", "least_change_taken_as_resolved": "26%"}, "refractive index": {"bar": "missed, with an error in a change of 4.1% among films, against a bar of 3.5% and 19% for predicting no change", "least_change_taken_as_resolved": "7%"}, "dielectric constant κ": {"bar": "missed, with an error in a change of 37% (45% among films), against a bar of 15% and 90% for predicting no change", "least_change_taken_as_resolved": "57%"}, "Tauc gap": {"bar": "missed, with an error in a change of 23%, against a bar of 9% and 39% for predicting no change", "least_change_taken_as_resolved": "26%"}, "mean bond length": {"bar": "missed, with an error in a change of 2.7% among films, against a bar of 2% and 22% for predicting no change", "least_change_taken_as_resolved": "4%"}, "mean coordination number": {"bar": "missed, with an error in a change of 13% (15% among films), against a bar of 10% and 69% for predicting no change", "least_change_taken_as_resolved": "17%"}}}, "known_limit": "In the comparison with measurements, five of nine films with much La or Zr had a calculated κ of 1.6 to 1.8 times the measured one, though two of LaLuO₃ had a third too little. So a rise in κ that comes from adding either may not be real.", "atoms_in_the_cell": {"Al": 6, "La": 10, "O": 62, "Si": 19}, "density_g_per_cm3": 3.725, "youngs_modulus_gpa": 70.223, "mean_coordination": 5.029, "mean_bond_length_angstrom": 2.036, "formation_energy_ev_per_atom": -3.251, "static_dielectric_constant": 9.27, "refractive_index": 1.682, "tauc_gap_ev": 6.472, "bulk_modulus_gpa": 52.633, "shear_modulus_gpa": 27.482, "electronic_dielectric_constant": 2.788, "hse06_gap_between_levels_at_gamma_ev": 5.83, "failures": [], "structure_from_the_learned_potential": {"cubic_cell_side_angstrom": 11.117, "positions_angstrom": {"Al": [[3.04, 2.001, 10.958], [0.35, 1.958, 9.989], [6.147, 4.773, 2.101], [5.615, 0.77, 9.597], [7.41, 0.547, 7.278], [4.68, 9.764, 7.468]], "La": [[9.496, 3.987, 0.574], [4.496, 3.243, 7.916], [2.989, 7.054, 7.499], [8.78, 10.821, 10.762], [8.061, 6.92, 3.74], [9.766, 1.239, 3.598], [10.398, 11.029, 7.318], [2.279, 0.359, 4.939], [7.703, 8.391, 7.441], [10.665, 8.581, 1.993]], "O": [[2.051, 7.48, 9.888], [2.604, 3.651, 0.083], [4.066, 7.527, 3.025], [7.234, 4.589, 3.53], [6.697, 6.337, 1.544], [2.012, 1.527, 9.477], [6.011, 10.242, 10.239], [6.181, 3.976, 5.892], [4.587, 4.916, 2.872], [10.115, 7.77, 4.333], [7.475, 8.687, 5.066], [8.49, 1.689, 1.466], [2.476, 0.809, 0.955], [11.059, 3.578, 9.493], [4.52, 2.069, 10.086], [4.433, 8.189, 11.007], [5.16, 8.366, 8.534], [8.26, 0.078, 5.647], [4.239, 1.34, 4.199], [10.406, 0.686, 9.58], [3.104, 1.729, 7.053], [10.099, 5.918, 2.291], [4.938, 5.619, 7.37], [8.758, 3.417, 5.252], [10.991, 10.797, 1.328], [3.997, 10.957, 8.654], [8.763, 1.934, 7.415], [1.568, 10.829, 7.531], [10.781, 1.823, 5.786], [3.503, 8.957, 6.515], [1.991, 4.65, 7.921], [10.709, 8.089, 10.698], [0.273, 2.13, 0.618], [8.311, 10.531, 8.46], [2.259, 8.503, 1.243], [1.494, 7.488, 3.349], [7.493, 6.247, 6.394], [1.01, 7.423, 5.921], [3.14, 6.083, 0.699], [10.485, 4.133, 7.096], [9.972, 8.641, 6.911], [8.784, 10.201, 3.288], [0.946, 1.211, 3.115], [10.228, 3.466, 2.818], [5.486, 6.37, 4.86], [8.461, 8.129, 1.367], [5.778, 1.317, 1.937], [6.837, 2.056, 4.159], [6.232, 10.263, 6.954], [8.594, 5.853, 10.865], [6.129, 1.536, 8.051], [0.239, 9.979, 5.142], [1.416, 4.681, 2.254], [6.242, 10.696, 3.889], [2.944, 5.975, 4.872], [6.973, 7.824, 10.32], [0.684, 5.632, 0.025], [0.033, 6.165, 8.704], [0.391, 5.266, 4.493], [7.003, 1.362, 10.637], [2.775, 9.874, 3.438], [6.76, 3.593, 0.985]], "Si": [[11.061, 4.814, 2.992], [7.673, 10.179, 4.474], [9.711, 2.845, 6.473], [4.242, 6.137, 3.841], [2.758, 8.457, 2.826], [0.428, 6.896, 10.101], [0.962, 0.903, 1.521], [6.946, 1.974, 1.017], [7.238, 3.495, 4.723], [1.989, 4.93, 0.767], [7.734, 7.005, 0.44], [5.641, 1.047, 3.559], [5.622, 8.706, 10.06], [2.642, 0.661, 8.189], [6.052, 5.612, 6.208], [1.402, 6.495, 4.641], [2.988, 7.579, 0.129], [0.413, 4.585, 8.272], [10.845, 8.515, 5.561]]}}, "structure_relaxed_by_dft": {"cubic_cell_side_angstrom": 11.11, "positions_angstrom": {"Al": [[3.052, 1.988, 10.973], [0.366, 1.962, 9.982], [6.144, 4.774, 2.083], [5.626, 0.766, 9.592], [7.406, 0.558, 7.273], [4.68, 9.76, 7.461]], "La": [[9.497, 3.979, 0.556], [4.494, 3.252, 7.929], [2.979, 7.061, 7.489], [8.8, 10.795, 10.773], [8.054, 6.907, 3.738], [9.746, 1.246, 3.609], [10.385, 11.024, 7.318], [2.257, 0.388, 4.944], [7.686, 8.396, 7.425], [10.655, 8.581, 2.013]], "O": [[2.049, 7.482, 9.882], [2.602, 3.635, 0.098], [4.06, 7.529, 3.031], [7.23, 4.578, 3.512], [6.706, 6.338, 1.536], [2.026, 1.523, 9.485], [6.005, 10.236, 10.241], [6.185, 3.967, 5.877], [4.582, 4.91, 2.857], [10.104, 7.762, 4.342], [7.467, 8.678, 5.058], [8.486, 1.68, 1.469], [2.466, 0.786, 0.957], [11.07, 3.579, 9.479], [4.532, 2.052, 10.105], [4.433, 8.191, 11.004], [5.166, 8.361, 8.522], [8.25, 0.084, 5.642], [4.229, 1.335, 4.18], [10.412, 0.689, 9.581], [3.112, 1.718, 7.063], [10.075, 5.925, 2.301], [4.933, 5.617, 7.364], [8.758, 3.399, 5.236], [10.969, 10.79, 1.326], [4.001, 10.938, 8.659], [8.759, 1.938, 7.417], [1.56, 10.821, 7.547], [10.79, 1.825, 5.8], [3.505, 8.952, 6.507], [1.994, 4.671, 7.904], [10.699, 8.088, 10.705], [0.275, 2.135, 0.615], [8.301, 10.528, 8.46], [2.251, 8.499, 1.247], [1.487, 7.477, 3.352], [7.494, 6.24, 6.392], [1.006, 7.415, 5.922], [3.145, 6.077, 0.691], [10.472, 4.152, 7.088], [9.963, 8.64, 6.92], [8.787, 10.195, 3.287], [0.929, 1.214, 3.114], [10.216, 3.463, 2.803], [5.486, 6.361, 4.853], [8.463, 8.146, 1.351], [5.772, 1.304, 1.915], [6.831, 2.043, 4.14], [6.227, 10.273, 6.946], [8.603, 5.852, 10.852], [6.127, 1.541, 8.048], [0.236, 9.978, 5.146], [1.41, 4.694, 2.26], [6.235, 10.679, 3.869], [2.938, 5.956, 4.864], [6.975, 7.818, 10.307], [0.687, 5.626, 0.022], [0.033, 6.174, 8.7], [0.377, 5.25, 4.501], [7.023, 1.35, 10.62], [2.74, 9.876, 3.446], [6.752, 3.589, 0.968]], "Si": [[11.043, 4.815, 2.992], [7.665, 10.173, 4.468], [9.709, 2.853, 6.475], [4.237, 6.128, 3.833], [2.748, 8.457, 2.833], [0.431, 6.899, 10.1], [0.954, 0.901, 1.521], [6.946, 1.969, 1.005], [7.237, 3.481, 4.703], [1.992, 4.925, 0.772], [7.742, 7.008, 0.434], [5.632, 1.036, 3.539], [5.62, 8.699, 10.053], [2.646, 0.652, 8.203], [6.052, 5.602, 6.201], [1.395, 6.479, 4.642], [2.988, 7.58, 0.131], [0.414, 4.599, 8.26], [10.838, 8.51, 5.568]]}}, "run_times": ["melt and quench on the learned potential PET-MAD-S 1.6 (with VASP's single points, to correct its pressure), 6 runs (97 to 102 atoms): 3,463 to 6,488 s each on 4 vCPUs (AMD EPYC, Intel Xeon).", "r²SCAN+rVV10 relaxation in VASP, 6 runs (97 to 102 atoms): 310 to 800 s each on 16 vCPUs (AMD EPYC, Intel Xeon).", "r²SCAN response to a field in VASP, 4 runs (97 to 102 atoms): 1,898 to 2,755 s each on 16 vCPUs (AMD EPYC).", "r²SCAN+rVV10 force constants in VASP, 4 runs (97 to 102 atoms): 748 to 3,072 s each on 16 vCPUs (AMD EPYC).", "r²SCAN+rVV10 elastic constants in VASP, 6 runs (97 to 102 atoms): 882 to 1,402 s each on 16 vCPUs (AMD EPYC, Intel Xeon).", "HSE06 levels in VASP, 4 runs (97 to 102 atoms): 258 to 452 s each on 16 vCPUs (AMD EPYC).", "r²SCAN optical spectrum in VASP, 4 runs (97 to 102 atoms): 497 to 1,113 s each on 16 vCPUs (AMD EPYC, Intel Xeon).", "a step, with no result: 6,553 s on 16 vCPUs (AMD EPYC)."]}